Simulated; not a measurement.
{"series": "interstitial O in a stack of SiO₂ on strained Si₀.₇₅Ge₀.₂₅(110), by its depth at interface 2, strained Si₀.₇₅Ge₀.₂₅(110) under SiO₂", "what_changes": "its depth, and with it the local bonds and strain, and the potential of any built-in field, which in a glass is an accident of this small cell", "about": "These values are gathered from the members' own records, and the series may have further members that aren't given here. A pair of members is compared in the methods that have both. The methods disagree on it if two put it in opposite orders, each by more than any stated margin, and it's otherwise too close to tell if one is within that margin. Signs are counted likewise. A percentage is null where the mean size is within the margin. Agreement between methods doesn't show that they're right.", "quantities": [{"quantity": "the formation energy of charge −2, in eV, with atoms exchanged with their elements and the Fermi level at the valence edge of Si₀.₇₅Ge₀.₂₅", "methods_and_checks": ["Plane-wave PAW DFT, with waves that fade out about a cutoff of 510 eV and end at 561, the one k-point (¼, ¼, ¼) and 0.01 eV of Gaussian smearing. The meta-GGA r²SCAN and the screened hybrid HSE06 each relaxed all the atoms, at a fixed lattice. Each cell is a periodic stack of 200 to 350 atoms or so, and a charge's images are corrected for in a model of layered dielectrics. Each charge has the lowest form that a search found near that site with the charge kept at the defect. Where a level lies outside the stack's gap, one of its charges is only metastable, and may lie several eV over a form that gives its carrier to the bands. A layer's band edges are calculated apart, in the same functional on a k-mesh, and lined up by the potential at its inner atoms. They are the bulk material's, and lack a thin layer's confinement, though a monolayer's are those of the lone sheet. A crystal's have r²SCAN's shift from spin–orbit coupling, which nothing else has, and a glass's lie in the tails of its bands. Against 10 measured levels of dangling bonds at Si and SiC under SiO₂, HSE06 was 0.58 eV off on average (28% of the gap). That failed our check, as it did no better between like cases than predicting no change. On Si its +1/0 levels were on average 0.31 eV too low (28%), and its 0/−1 levels 0.13 eV too high (12%). On SiC those of a C adatom over a second-layer C, which may not be the measured centre, were 2.01 eV too high (62%). Against 46 measured levels of main-group defects in bulk crystals, placed in the middle of such stacks' channels, HSE06 gave a value for 43, and was 0.13 eV off on average (7% of the gap). That missed our marks, but beat predicting no change between like cases. Against 24 measured levels of transition metals placed likewise, HSE06 was 0.18 eV off on average (13% of the gap). That passed our check. Against 9 measured levels in insulators, which are less surely assigned, HSE06 gave a value for 7, and was 0.54 eV off on average (8% of the insulator's calculated gap), mostly too low. That missed our marks, but beat predicting no change between like cases. Against 36 measured valence offsets at insulators, HSE06 was 0.73 eV off on average (36% of their size), mostly too low. That missed our marks, but beat predicting no change between like cases. HSE06's isotropic hyperfine couplings were a median of 22% from 9 measured ones. That missed our marks, but beat predicting no change between like cases."], "members": [{"member": "5.8 Å into the amorphous SiO₂ from interface 1, strained Si₀.₇₅Ge₀.₂₅(110) under SiO₂ (started beside O201)", "note": "In HSE06's charge 0 and −2 one of the stack's own H atoms has left its bond (O128–H129), which makes another defect. Its energy and levels include that reaction. In HSE06's charge −2 the added atom has pushed one of the stack's own over 2 Å away. The place given is the added atom's, and the trap may lie several Å from it. A cell of twice the area moves HSE06's energy of charge −2 by -0.17 eV, so the values aren't converged to better than that.", "HSE06": 2.66, "HISS": 3.04, "r²SCAN": 1.85}, {"member": "0.2 Å into the Si₀.₇₅Ge₀.₂₅ from interface 2, strained Si₀.₇₅Ge₀.₂₅(110) under SiO₂ (started beside O188)", "note": "In HSE06's charge −1 and −2 the defect's rebonding has left Si8 short of a bond, about 5 Å away and 0.9 Å into the Si₀.₇₅Ge₀.₂₅ from interface 2, strained Si₀.₇₅Ge₀.₂₅(110) under SiO₂. In charge −1 an unpaired electron is centred there. A carrier on such an atom counts as staying at the defect, but the place given and the model of the images don't follow it there. ", "HSE06": 1.02, "HISS": 1.56, "r²SCAN": 0.17}, {"member": "0.4 Å into the Si₀.₇₅Ge₀.₂₅ from interface 2, strained Si₀.₇₅Ge₀.₂₅(110) under SiO₂ (started beside Si11)", "note": "In HSE06's charge −1 the defect's rebonding has left Si2 short of a bond, about 4 Å away and 0.9 Å into the Si₀.₇₅Ge₀.₂₅ from interface 2, strained Si₀.₇₅Ge₀.₂₅(110) under SiO₂. In HSE06's charge −1 the defect's rebonding has left Si6 short of a bond, about 5 Å away and 0.9 Å into the Si₀.₇₅Ge₀.₂₅ from interface 2, strained Si₀.₇₅Ge₀.₂₅(110) under SiO₂. In charge −1 an unpaired electron is centred there. A carrier on such an atom counts as staying at the defect, but the place given and the model of the images don't follow it there. ", "HSE06": 1.21, "HISS": 1.7, "r²SCAN": 0.4}], "agreement": {"margin": 0.05, "all methods": {"on_each_member's_sign": {"agree": 3, "disagree": 0}, "on_each_pair's_order": {"agree": 3, "disagree": 0}}, "HISS against HSE06": {"on_each_member's_sign": {"agree": 3, "disagree": 0}, "on_each_pair's_order": {"agree": 3, "disagree": 0}, "mean_difference": 0.47, "mean_absolute_difference_as_percent_of_the_mean_size": 28.8, "mean_absolute_difference_in_changes_between_members_as_percent_of_their_mean_size": 9.8}, "r²SCAN against HSE06": {"on_each_member's_sign": {"agree": 3, "disagree": 0}, "on_each_pair's_order": {"agree": 3, "disagree": 0}, "mean_difference": -0.823, "mean_absolute_difference_as_percent_of_the_mean_size": 50.5, "mean_absolute_difference_in_changes_between_members_as_percent_of_their_mean_size": 2.4}}}, {"quantity": "the level −1/−2, in eV over the valence edge of Si₀.₇₅Ge₀.₂₅", "methods_and_checks": ["Plane-wave PAW DFT, with waves that fade out about a cutoff of 510 eV and end at 561, the one k-point (¼, ¼, ¼) and 0.01 eV of Gaussian smearing. The meta-GGA r²SCAN and the screened hybrid HSE06 each relaxed all the atoms, at a fixed lattice. Each cell is a periodic stack of 200 to 350 atoms or so, and a charge's images are corrected for in a model of layered dielectrics. Each charge has the lowest form that a search found near that site with the charge kept at the defect. Where a level lies outside the stack's gap, one of its charges is only metastable, and may lie several eV over a form that gives its carrier to the bands. A layer's band edges are calculated apart, in the same functional on a k-mesh, and lined up by the potential at its inner atoms. They are the bulk material's, and lack a thin layer's confinement, though a monolayer's are those of the lone sheet. A crystal's have r²SCAN's shift from spin–orbit coupling, which nothing else has, and a glass's lie in the tails of its bands. Against 10 measured levels of dangling bonds at Si and SiC under SiO₂, HSE06 was 0.58 eV off on average (28% of the gap). That failed our check, as it did no better between like cases than predicting no change. On Si its +1/0 levels were on average 0.31 eV too low (28%), and its 0/−1 levels 0.13 eV too high (12%). On SiC those of a C adatom over a second-layer C, which may not be the measured centre, were 2.01 eV too high (62%). Against 46 measured levels of main-group defects in bulk crystals, placed in the middle of such stacks' channels, HSE06 gave a value for 43, and was 0.13 eV off on average (7% of the gap). That missed our marks, but beat predicting no change between like cases. Against 24 measured levels of transition metals placed likewise, HSE06 was 0.18 eV off on average (13% of the gap). That passed our check. Against 9 measured levels in insulators, which are less surely assigned, HSE06 gave a value for 7, and was 0.54 eV off on average (8% of the insulator's calculated gap), mostly too low. That missed our marks, but beat predicting no change between like cases. Against 36 measured valence offsets at insulators, HSE06 was 0.73 eV off on average (36% of their size), mostly too low. That missed our marks, but beat predicting no change between like cases. HSE06's isotropic hyperfine couplings were a median of 22% from 9 measured ones. That missed our marks, but beat predicting no change between like cases."], "members": [{"member": "in charge −1, 6.0 Å into the amorphous SiO₂ from interface 2, strained Si₀.₇₅Ge₀.₂₅(110) under SiO₂; in charge −2, 5.8 Å into the amorphous SiO₂ from interface 1, strained Si₀.₇₅Ge₀.₂₅(110) under SiO₂ (started beside O201)", "note": "In HSE06's charge 0 and −2 one of the stack's own H atoms has left its bond (O128–H129), which makes another defect. Its energy and levels include that reaction. In HSE06's charge −2 the added atom has pushed one of the stack's own over 2 Å away. The place given is the added atom's, and the trap may lie several Å from it. A cell of twice the area moves HSE06's energy of charge −2 by -0.17 eV, so the values aren't converged to better than that.", "HSE06": 0.81, "TASK": 0.8, "r²SCAN": 0.55}, {"member": "in charge −1, 0.1 Å into the Si₀.₇₅Ge₀.₂₅ from interface 2, strained Si₀.₇₅Ge₀.₂₅(110) under SiO₂; in charge −2, 0.2 Å into the Si₀.₇₅Ge₀.₂₅ from interface 2, strained Si₀.₇₅Ge₀.₂₅(110) under SiO₂ (started beside O188)", "note": "In HSE06 these two charges are never the lowest together. In HSE06's charge −1 and −2 the defect's rebonding has left Si8 short of a bond, about 5 Å away and 0.9 Å into the Si₀.₇₅Ge₀.₂₅ from interface 2, strained Si₀.₇₅Ge₀.₂₅(110) under SiO₂. In charge −1 an unpaired electron is centred there. A carrier on such an atom counts as staying at the defect, but the place given and the model of the images don't follow it there. ", "HSE06": 0.97, "HISS": 1.33, "TASK": 0.81, "r²SCAN": 0.73}, {"member": "in charge −1, 0.3 Å into the Si₀.₇₅Ge₀.₂₅ from interface 2, strained Si₀.₇₅Ge₀.₂₅(110) under SiO₂; in charge −2, 0.4 Å into the Si₀.₇₅Ge₀.₂₅ from interface 2, strained Si₀.₇₅Ge₀.₂₅(110) under SiO₂ (started beside Si11)", "note": "In HSE06 these two charges are never the lowest together. In HSE06's charge −1 the defect's rebonding has left Si2 short of a bond, about 4 Å away and 0.9 Å into the Si₀.₇₅Ge₀.₂₅ from interface 2, strained Si₀.₇₅Ge₀.₂₅(110) under SiO₂. In HSE06's charge −1 the defect's rebonding has left Si6 short of a bond, about 5 Å away and 0.9 Å into the Si₀.₇₅Ge₀.₂₅ from interface 2, strained Si₀.₇₅Ge₀.₂₅(110) under SiO₂. In charge −1 an unpaired electron is centred there. A carrier on such an atom counts as staying at the defect, but the place given and the model of the images don't follow it there. "}]}, {"quantity": "the formation energy of charge −1, in eV, with atoms exchanged with their elements and the Fermi level at the valence edge of Si₀.₇₅Ge₀.₂₅", "methods_and_checks": ["Plane-wave PAW DFT, with waves that fade out about a cutoff of 510 eV and end at 561, the one k-point (¼, ¼, ¼) and 0.01 eV of Gaussian smearing. The meta-GGA r²SCAN and the screened hybrid HSE06 each relaxed all the atoms, at a fixed lattice. Each cell is a periodic stack of 200 to 350 atoms or so, and a charge's images are corrected for in a model of layered dielectrics. Each charge has the lowest form that a search found near that site with the charge kept at the defect. Where a level lies outside the stack's gap, one of its charges is only metastable, and may lie several eV over a form that gives its carrier to the bands. A layer's band edges are calculated apart, in the same functional on a k-mesh, and lined up by the potential at its inner atoms. They are the bulk material's, and lack a thin layer's confinement, though a monolayer's are those of the lone sheet. A crystal's have r²SCAN's shift from spin–orbit coupling, which nothing else has, and a glass's lie in the tails of its bands. Against 10 measured levels of dangling bonds at Si and SiC under SiO₂, HSE06 was 0.58 eV off on average (28% of the gap). That failed our check, as it did no better between like cases than predicting no change. On Si its +1/0 levels were on average 0.31 eV too low (28%), and its 0/−1 levels 0.13 eV too high (12%). On SiC those of a C adatom over a second-layer C, which may not be the measured centre, were 2.01 eV too high (62%). Against 46 measured levels of main-group defects in bulk crystals, placed in the middle of such stacks' channels, HSE06 gave a value for 43, and was 0.13 eV off on average (7% of the gap). That missed our marks, but beat predicting no change between like cases. Against 24 measured levels of transition metals placed likewise, HSE06 was 0.18 eV off on average (13% of the gap). That passed our check. Against 9 measured levels in insulators, which are less surely assigned, HSE06 gave a value for 7, and was 0.54 eV off on average (8% of the insulator's calculated gap), mostly too low. That missed our marks, but beat predicting no change between like cases. Against 36 measured valence offsets at insulators, HSE06 was 0.73 eV off on average (36% of their size), mostly too low. That missed our marks, but beat predicting no change between like cases. HSE06's isotropic hyperfine couplings were a median of 22% from 9 measured ones. That missed our marks, but beat predicting no change between like cases."], "members": [{"member": "6.0 Å into the amorphous SiO₂ from interface 2, strained Si₀.₇₅Ge₀.₂₅(110) under SiO₂ (started beside O201)", "note": "In HSE06's charge 0 and −2 one of the stack's own H atoms has left its bond (O128–H129), which makes another defect. Its energy and levels include that reaction. In HSE06's charge −2 the added atom has pushed one of the stack's own over 2 Å away. The place given is the added atom's, and the trap may lie several Å from it. A cell of twice the area moves HSE06's energy of charge −2 by -0.17 eV, so the values aren't converged to better than that.", "HSE06": 1.85, "HISS": 1.98, "r²SCAN": 1.3}, {"member": "0.1 Å into the Si₀.₇₅Ge₀.₂₅ from interface 2, strained Si₀.₇₅Ge₀.₂₅(110) under SiO₂ (started beside O188)", "note": "In HSE06's charge −1 and −2 the defect's rebonding has left Si8 short of a bond, about 5 Å away and 0.9 Å into the Si₀.₇₅Ge₀.₂₅ from interface 2, strained Si₀.₇₅Ge₀.₂₅(110) under SiO₂. In charge −1 an unpaired electron is centred there. A carrier on such an atom counts as staying at the defect, but the place given and the model of the images don't follow it there. ", "HSE06": 0.04, "HISS": 0.23, "r²SCAN": -0.57}, {"member": "0.3 Å into the Si₀.₇₅Ge₀.₂₅ from interface 2, strained Si₀.₇₅Ge₀.₂₅(110) under SiO₂ (started beside Si11)", "note": "In HSE06's charge −1 the defect's rebonding has left Si2 short of a bond, about 4 Å away and 0.9 Å into the Si₀.₇₅Ge₀.₂₅ from interface 2, strained Si₀.₇₅Ge₀.₂₅(110) under SiO₂. In HSE06's charge −1 the defect's rebonding has left Si6 short of a bond, about 5 Å away and 0.9 Å into the Si₀.₇₅Ge₀.₂₅ from interface 2, strained Si₀.₇₅Ge₀.₂₅(110) under SiO₂. In charge −1 an unpaired electron is centred there. A carrier on such an atom counts as staying at the defect, but the place given and the model of the images don't follow it there. ", "HSE06": 0.04, "HISS": 0.23, "r²SCAN": -0.51}], "agreement": {"margin": 0.05, "all methods": {"on_each_member's_sign": {"agree": 1, "disagree": 2}, "on_each_pair's_order": {"agree": 2, "disagree": 0, "too_close_to_tell": 1}}, "HISS against HSE06": {"on_each_member's_sign": {"agree": 1, "disagree": 0, "too_close_to_tell": 2}, "on_each_pair's_order": {"agree": 2, "disagree": 0, "too_close_to_tell": 1}, "mean_difference": 0.17, "mean_absolute_difference_as_percent_of_the_mean_size": 26.4, "mean_absolute_difference_in_changes_between_members_as_percent_of_their_mean_size": 3.3}, "r²SCAN against HSE06": {"on_each_member's_sign": {"agree": 1, "disagree": 0, "too_close_to_tell": 2}, "on_each_pair's_order": {"agree": 2, "disagree": 0, "too_close_to_tell": 1}, "mean_difference": -0.57, "mean_absolute_difference_as_percent_of_the_mean_size": 88.6, "mean_absolute_difference_in_changes_between_members_as_percent_of_their_mean_size": 3.3}}}, {"quantity": "the level 0/−1, in eV over the valence edge of Si₀.₇₅Ge₀.₂₅", "methods_and_checks": ["Plane-wave PAW DFT, with waves that fade out about a cutoff of 510 eV and end at 561, the one k-point (¼, ¼, ¼) and 0.01 eV of Gaussian smearing. The meta-GGA r²SCAN and the screened hybrid HSE06 each relaxed all the atoms, at a fixed lattice. Each cell is a periodic stack of 200 to 350 atoms or so, and a charge's images are corrected for in a model of layered dielectrics. Each charge has the lowest form that a search found near that site with the charge kept at the defect. Where a level lies outside the stack's gap, one of its charges is only metastable, and may lie several eV over a form that gives its carrier to the bands. A layer's band edges are calculated apart, in the same functional on a k-mesh, and lined up by the potential at its inner atoms. They are the bulk material's, and lack a thin layer's confinement, though a monolayer's are those of the lone sheet. A crystal's have r²SCAN's shift from spin–orbit coupling, which nothing else has, and a glass's lie in the tails of its bands. Against 10 measured levels of dangling bonds at Si and SiC under SiO₂, HSE06 was 0.58 eV off on average (28% of the gap). That failed our check, as it did no better between like cases than predicting no change. On Si its +1/0 levels were on average 0.31 eV too low (28%), and its 0/−1 levels 0.13 eV too high (12%). On SiC those of a C adatom over a second-layer C, which may not be the measured centre, were 2.01 eV too high (62%). Against 46 measured levels of main-group defects in bulk crystals, placed in the middle of such stacks' channels, HSE06 gave a value for 43, and was 0.13 eV off on average (7% of the gap). That missed our marks, but beat predicting no change between like cases. Against 24 measured levels of transition metals placed likewise, HSE06 was 0.18 eV off on average (13% of the gap). That passed our check. Against 9 measured levels in insulators, which are less surely assigned, HSE06 gave a value for 7, and was 0.54 eV off on average (8% of the insulator's calculated gap), mostly too low. That missed our marks, but beat predicting no change between like cases. Against 36 measured valence offsets at insulators, HSE06 was 0.73 eV off on average (36% of their size), mostly too low. That missed our marks, but beat predicting no change between like cases. HSE06's isotropic hyperfine couplings were a median of 22% from 9 measured ones. That missed our marks, but beat predicting no change between like cases."], "members": [{"member": "in charge 0, 5.7 Å into the amorphous SiO₂ from interface 2, strained Si₀.₇₅Ge₀.₂₅(110) under SiO₂; in charge −1, 6.0 Å into the amorphous SiO₂ from interface 2, strained Si₀.₇₅Ge₀.₂₅(110) under SiO₂ (started beside O201)", "note": "In HSE06's charge 0 and −2 one of the stack's own H atoms has left its bond (O128–H129), which makes another defect. Its energy and levels include that reaction. In HSE06's charge −2 the added atom has pushed one of the stack's own over 2 Å away. The place given is the added atom's, and the trap may lie several Å from it. A cell of twice the area moves HSE06's energy of charge −2 by -0.17 eV, so the values aren't converged to better than that.", "HSE06": 0.52, "HISS": 0.63, "TASK": 0.11, "r²SCAN": 0.06}, {"member": "in charge 0, 0.3 Å into the Si₀.₇₅Ge₀.₂₅ from interface 2, strained Si₀.₇₅Ge₀.₂₅(110) under SiO₂; in charge −1, 0.3 Å into the Si₀.₇₅Ge₀.₂₅ from interface 2, strained Si₀.₇₅Ge₀.₂₅(110) under SiO₂ (started beside Si11)", "note": "In HSE06 these two charges are never the lowest together. In HSE06's charge −1 the defect's rebonding has left Si2 short of a bond, about 4 Å away and 0.9 Å into the Si₀.₇₅Ge₀.₂₅ from interface 2, strained Si₀.₇₅Ge₀.₂₅(110) under SiO₂. In HSE06's charge −1 the defect's rebonding has left Si6 short of a bond, about 5 Å away and 0.9 Å into the Si₀.₇₅Ge₀.₂₅ from interface 2, strained Si₀.₇₅Ge₀.₂₅(110) under SiO₂. In charge −1 an unpaired electron is centred there. A carrier on such an atom counts as staying at the defect, but the place given and the model of the images don't follow it there. ", "HSE06": 3.46, "HISS": 3.95, "TASK": 3.6, "r²SCAN": 3.12}, {"member": "in charge 0, 1.2 Å into the Si₀.₇₅Ge₀.₂₅ from interface 2, strained Si₀.₇₅Ge₀.₂₅(110) under SiO₂; in charge −1, 0.1 Å into the Si₀.₇₅Ge₀.₂₅ from interface 2, strained Si₀.₇₅Ge₀.₂₅(110) under SiO₂ (started beside O188)", "note": "In HSE06 these two charges are never the lowest together. In HSE06's charge −1 and −2 the defect's rebonding has left Si8 short of a bond, about 5 Å away and 0.9 Å into the Si₀.₇₅Ge₀.₂₅ from interface 2, strained Si₀.₇₅Ge₀.₂₅(110) under SiO₂. In charge −1 an unpaired electron is centred there. A carrier on such an atom counts as staying at the defect, but the place given and the model of the images don't follow it there. ", "HSE06": 3.6, "HISS": 4.07, "TASK": 3.54, "r²SCAN": 3.17}], "agreement": {"margin": 0.05, "HISS against HSE06": {"on_each_member's_sign": {"agree": 3, "disagree": 0}, "on_each_pair's_order": {"agree": 3, "disagree": 0}, "mean_difference": 0.357, "mean_absolute_difference_as_percent_of_the_mean_size": 14.1, "mean_absolute_difference_in_changes_between_members_as_percent_of_their_mean_size": 12.3}, "TASK against HSE06": {"on_each_member's_sign": {"agree": 3, "disagree": 0}, "on_each_pair's_order": {"agree": 2, "disagree": 1}, "mean_difference": -0.11, "mean_absolute_difference_as_percent_of_the_mean_size": 8.0, "mean_absolute_difference_in_changes_between_members_as_percent_of_their_mean_size": 17.9}, "r²SCAN against HSE06": {"on_each_member's_sign": {"agree": 3, "disagree": 0}, "on_each_pair's_order": {"agree": 2, "disagree": 0, "too_close_to_tell": 1}, "mean_difference": -0.41, "mean_absolute_difference_as_percent_of_the_mean_size": 16.2, "mean_absolute_difference_in_changes_between_members_as_percent_of_their_mean_size": 3.9}}}, {"quantity": "the formation energy of charge 0, in eV, with atoms exchanged with their elements", "methods_and_checks": ["Plane-wave PAW DFT, with waves that fade out about a cutoff of 510 eV and end at 561, the one k-point (¼, ¼, ¼) and 0.01 eV of Gaussian smearing. The meta-GGA r²SCAN and the screened hybrid HSE06 each relaxed all the atoms, at a fixed lattice. Each cell is a periodic stack of 200 to 350 atoms or so, and a charge's images are corrected for in a model of layered dielectrics. Each charge has the lowest form that a search found near that site with the charge kept at the defect. Where a level lies outside the stack's gap, one of its charges is only metastable, and may lie several eV over a form that gives its carrier to the bands. A layer's band edges are calculated apart, in the same functional on a k-mesh, and lined up by the potential at its inner atoms. They are the bulk material's, and lack a thin layer's confinement, though a monolayer's are those of the lone sheet. A crystal's have r²SCAN's shift from spin–orbit coupling, which nothing else has, and a glass's lie in the tails of its bands. Against 10 measured levels of dangling bonds at Si and SiC under SiO₂, HSE06 was 0.58 eV off on average (28% of the gap). That failed our check, as it did no better between like cases than predicting no change. On Si its +1/0 levels were on average 0.31 eV too low (28%), and its 0/−1 levels 0.13 eV too high (12%). On SiC those of a C adatom over a second-layer C, which may not be the measured centre, were 2.01 eV too high (62%). Against 46 measured levels of main-group defects in bulk crystals, placed in the middle of such stacks' channels, HSE06 gave a value for 43, and was 0.13 eV off on average (7% of the gap). That missed our marks, but beat predicting no change between like cases. Against 24 measured levels of transition metals placed likewise, HSE06 was 0.18 eV off on average (13% of the gap). That passed our check. Against 9 measured levels in insulators, which are less surely assigned, HSE06 gave a value for 7, and was 0.54 eV off on average (8% of the insulator's calculated gap), mostly too low. That missed our marks, but beat predicting no change between like cases. Against 36 measured valence offsets at insulators, HSE06 was 0.73 eV off on average (36% of their size), mostly too low. That missed our marks, but beat predicting no change between like cases. HSE06's isotropic hyperfine couplings were a median of 22% from 9 measured ones. That missed our marks, but beat predicting no change between like cases."], "members": [{"member": "5.7 Å into the amorphous SiO₂ from interface 2, strained Si₀.₇₅Ge₀.₂₅(110) under SiO₂ (started beside O201)", "note": "In HSE06's charge 0 and −2 one of the stack's own H atoms has left its bond (O128–H129), which makes another defect. Its energy and levels include that reaction. In HSE06's charge −2 the added atom has pushed one of the stack's own over 2 Å away. The place given is the added atom's, and the trap may lie several Å from it. A cell of twice the area moves HSE06's energy of charge −2 by -0.17 eV, so the values aren't converged to better than that.", "HSE06": 1.33, "HISS": 1.34, "r²SCAN": 1.24}, {"member": "0.3 Å into the Si₀.₇₅Ge₀.₂₅ from interface 2, strained Si₀.₇₅Ge₀.₂₅(110) under SiO₂ (started beside Si11)", "note": "In HSE06's charge −1 the defect's rebonding has left Si2 short of a bond, about 4 Å away and 0.9 Å into the Si₀.₇₅Ge₀.₂₅ from interface 2, strained Si₀.₇₅Ge₀.₂₅(110) under SiO₂. In HSE06's charge −1 the defect's rebonding has left Si6 short of a bond, about 5 Å away and 0.9 Å into the Si₀.₇₅Ge₀.₂₅ from interface 2, strained Si₀.₇₅Ge₀.₂₅(110) under SiO₂. In charge −1 an unpaired electron is centred there. A carrier on such an atom counts as staying at the defect, but the place given and the model of the images don't follow it there. ", "HSE06": -3.42, "HISS": -3.72, "r²SCAN": -3.63}, {"member": "0.5 Å into the Si₀.₇₅Ge₀.₂₅ from interface 2, strained Si₀.₇₅Ge₀.₂₅(110) under SiO₂ (started beside Si22)", "HSE06": -3.15, "HISS": -3.44, "r²SCAN": -3.34}, {"member": "1.2 Å into the Si₀.₇₅Ge₀.₂₅ from interface 2, strained Si₀.₇₅Ge₀.₂₅(110) under SiO₂ (started beside O188)", "note": "In HSE06's charge −1 and −2 the defect's rebonding has left Si8 short of a bond, about 5 Å away and 0.9 Å into the Si₀.₇₅Ge₀.₂₅ from interface 2, strained Si₀.₇₅Ge₀.₂₅(110) under SiO₂. In charge −1 an unpaired electron is centred there. A carrier on such an atom counts as staying at the defect, but the place given and the model of the images don't follow it there. ", "HSE06": -3.55, "HISS": -3.84, "r²SCAN": -3.74}, {"member": "1.2 Å into the Si₀.₇₅Ge₀.₂₅ from interface 2, strained Si₀.₇₅Ge₀.₂₅(110) under SiO₂ (started beside O221)", "note": "In HSE06's charge 0 the added atom has displaced one of the stack's own, which leaves O198 as the interstitial. ", "HSE06": -3.47, "HISS": -3.8, "r²SCAN": -3.63}, {"member": "9.4 Å into the Si₀.₇₅Ge₀.₂₅ from interface 1, strained Si₀.₇₅Ge₀.₂₅(110) under SiO₂ (started beside Si60)", "HSE06": -2.67, "HISS": -2.94, "r²SCAN": -2.85}], "agreement": {"margin": 0.05, "all methods": {"on_each_member's_sign": {"agree": 6, "disagree": 0}, "on_each_pair's_order": {"agree": 13, "disagree": 0, "too_close_to_tell": 2}}, "HISS against HSE06": {"on_each_member's_sign": {"agree": 6, "disagree": 0}, "on_each_pair's_order": {"agree": 13, "disagree": 0, "too_close_to_tell": 2}, "mean_difference": -0.245, "mean_absolute_difference_as_percent_of_the_mean_size": 8.5, "mean_absolute_difference_in_changes_between_members_as_percent_of_their_mean_size": 6.6}, "r²SCAN against HSE06": {"on_each_member's_sign": {"agree": 6, "disagree": 0}, "on_each_pair's_order": {"agree": 14, "disagree": 0, "too_close_to_tell": 1}, "mean_difference": -0.17, "mean_absolute_difference_as_percent_of_the_mean_size": 5.8, "mean_absolute_difference_in_changes_between_members_as_percent_of_their_mean_size": 2.6}}}, {"quantity": "the level 0/−2, in eV over the valence edge of Si₀.₇₅Ge₀.₂₅", "methods_and_checks": ["Plane-wave PAW DFT, with waves that fade out about a cutoff of 510 eV and end at 561, the one k-point (¼, ¼, ¼) and 0.01 eV of Gaussian smearing. The meta-GGA r²SCAN and the screened hybrid HSE06 each relaxed all the atoms, at a fixed lattice. Each cell is a periodic stack of 200 to 350 atoms or so, and a charge's images are corrected for in a model of layered dielectrics. Each charge has the lowest form that a search found near that site with the charge kept at the defect. Where a level lies outside the stack's gap, one of its charges is only metastable, and may lie several eV over a form that gives its carrier to the bands. A layer's band edges are calculated apart, in the same functional on a k-mesh, and lined up by the potential at its inner atoms. They are the bulk material's, and lack a thin layer's confinement, though a monolayer's are those of the lone sheet. A crystal's have r²SCAN's shift from spin–orbit coupling, which nothing else has, and a glass's lie in the tails of its bands. Against 10 measured levels of dangling bonds at Si and SiC under SiO₂, HSE06 was 0.58 eV off on average (28% of the gap). That failed our check, as it did no better between like cases than predicting no change. On Si its +1/0 levels were on average 0.31 eV too low (28%), and its 0/−1 levels 0.13 eV too high (12%). On SiC those of a C adatom over a second-layer C, which may not be the measured centre, were 2.01 eV too high (62%). Against 46 measured levels of main-group defects in bulk crystals, placed in the middle of such stacks' channels, HSE06 gave a value for 43, and was 0.13 eV off on average (7% of the gap). That missed our marks, but beat predicting no change between like cases. Against 24 measured levels of transition metals placed likewise, HSE06 was 0.18 eV off on average (13% of the gap). That passed our check. Against 9 measured levels in insulators, which are less surely assigned, HSE06 gave a value for 7, and was 0.54 eV off on average (8% of the insulator's calculated gap), mostly too low. That missed our marks, but beat predicting no change between like cases. Against 36 measured valence offsets at insulators, HSE06 was 0.73 eV off on average (36% of their size), mostly too low. That missed our marks, but beat predicting no change between like cases. HSE06's isotropic hyperfine couplings were a median of 22% from 9 measured ones. That missed our marks, but beat predicting no change between like cases."], "members": [{"member": "in charge 0, 0.3 Å into the Si₀.₇₅Ge₀.₂₅ from interface 2, strained Si₀.₇₅Ge₀.₂₅(110) under SiO₂; in charge −2, 0.4 Å into the Si₀.₇₅Ge₀.₂₅ from interface 2, strained Si₀.₇₅Ge₀.₂₅(110) under SiO₂ (started beside Si11)", "note": "In HSE06's charge −1 the defect's rebonding has left Si2 short of a bond, about 4 Å away and 0.9 Å into the Si₀.₇₅Ge₀.₂₅ from interface 2, strained Si₀.₇₅Ge₀.₂₅(110) under SiO₂. In HSE06's charge −1 the defect's rebonding has left Si6 short of a bond, about 5 Å away and 0.9 Å into the Si₀.₇₅Ge₀.₂₅ from interface 2, strained Si₀.₇₅Ge₀.₂₅(110) under SiO₂. In charge −1 an unpaired electron is centred there. A carrier on such an atom counts as staying at the defect, but the place given and the model of the images don't follow it there. ", "HSE06": 2.32, "HISS": 2.71, "TASK": 2.33, "r²SCAN": 2.01}, {"member": "in charge 0, 1.2 Å into the Si₀.₇₅Ge₀.₂₅ from interface 2, strained Si₀.₇₅Ge₀.₂₅(110) under SiO₂; in charge −2, 0.2 Å into the Si₀.₇₅Ge₀.₂₅ from interface 2, strained Si₀.₇₅Ge₀.₂₅(110) under SiO₂ (started beside O188)", "note": "In HSE06's charge −1 and −2 the defect's rebonding has left Si8 short of a bond, about 5 Å away and 0.9 Å into the Si₀.₇₅Ge₀.₂₅ from interface 2, strained Si₀.₇₅Ge₀.₂₅(110) under SiO₂. In charge −1 an unpaired electron is centred there. A carrier on such an atom counts as staying at the defect, but the place given and the model of the images don't follow it there. ", "HSE06": 2.28, "HISS": 2.7, "TASK": 2.17, "r²SCAN": 1.95}], "agreement": {"margin": 0.05, "HISS against HSE06": {"on_each_member's_sign": {"agree": 2, "disagree": 0}, "on_each_pair's_order": {"agree": 0, "disagree": 0, "too_close_to_tell": 1}, "mean_difference": 0.405, "mean_absolute_difference_as_percent_of_the_mean_size": 17.6, "mean_absolute_difference_in_changes_between_members_as_percent_of_their_mean_size": null}, "TASK against HSE06": {"on_each_member's_sign": {"agree": 2, "disagree": 0}, "on_each_pair's_order": {"agree": 0, "disagree": 0, "too_close_to_tell": 1}, "mean_difference": -0.05, "mean_absolute_difference_as_percent_of_the_mean_size": 2.6, "mean_absolute_difference_in_changes_between_members_as_percent_of_their_mean_size": null}, "r²SCAN against HSE06": {"on_each_member's_sign": {"agree": 2, "disagree": 0}, "on_each_pair's_order": {"agree": 0, "disagree": 0, "too_close_to_tell": 1}, "mean_difference": -0.32, "mean_absolute_difference_as_percent_of_the_mean_size": 13.9, "mean_absolute_difference_in_changes_between_members_as_percent_of_their_mean_size": null}}}]}